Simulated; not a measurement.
{"formula": "Zr6TaIr5", "space_group": "Cmmm", "property": "relaxed structure and formation energy", "method": {"name": "r²SCAN", "program": "dft", "known_error": "On alloys and other crystals with few anions or none in our tests, it missed measured formation enthalpies by 0.05 eV per atom and volumes by 1.5% on average. Its competing phases and elements may have used any of our builds. Put on one zero, their energies agreed within 0.13 meV per atom in nine of ten, but about one magnetic run in fifty ended in another state."}, "notes": ["A learned potential took the relaxation's first steps, and DFT finished it. No distortion of lower symmetry was looked for, except any that an order of spins or orbitals brings, so the crystal may be unstable against one.", "The values with spin–orbit coupling rest on a further run, with no atom moved. All the others leave it out.", "The hull is built from a list of measured and predicted phases of these elements, in the same method. Most of those were relaxed by a learned potential and then loosely by DFT, which in a few left the potential's cell as it was.", "In our tests the cohesive energies of 22 transition metals missed by 0.4 eV per atom on average, and a compound carries its elements' errors in proportion.", "The states at the Fermi level are averaged over about 0.1 eV.", "A label such as Zr1 counts that element's sites, in the structure's order.", "The formation energy is relative to ω-Zr (lower in r²SCAN than its usual form), bcc Ta and fcc Ir.", "Our list of phases has no other structure of this formula, so none was compared."], "values": {"formation_energy_eV_per_atom": -0.742, "energy_above_hull_meV_per_atom": 117, "cohesive_energy_eV_per_atom": 7.22, "band_gap_eV": 0.0, "states_at_fermi_level_per_eV_per_atom": 0.52, "unenhanced_sommerfeld_coefficient_mJ_per_K2_per_mol_of_atoms": 1.23, "density_g_per_cm3": 12.96, "volume_Å3_per_atom": 18.04, "magnetic_order": "none", "formation_energy_with_spin_orbit_eV_per_atom": -0.733, "band_gap_with_spin_orbit_eV": 0.0, "states_at_fermi_level_with_spin_orbit_per_eV_per_atom": 0.57, "dimensions_of_bonding": 3, "is_polar": false, "nearest_neighbours_Å": {"Zr–Ir": 2.84, "Zr–Ta": 2.87}, "neighbours": {"Zr1": "6 Ir (2 at 2.85, 2 at 2.86 and 2 at 2.89 Å), 2 Ta at 2.87 Å and 6 Zr (4 at 3.28, 1 at 3.33 and 1 at 3.40 Å)", "Zr2": "7 Ir (2 at 2.84, 4 at 2.86 and 1 at 2.87 Å), 1 Ta at 2.88 Å and 6 Zr at 3.26 to 3.38 Å", "Ta": "8 Zr (4 at 2.87 and 4 at 2.88 Å) and 6 Ir (4 at 3.29 and 2 at 3.37 Å)", "Ir1": "8 Zr (4 at 2.85 and 4 at 2.87 Å), 4 Ir at 3.28 Å and 2 Ta at 3.37 Å", "Ir2": "8 Zr (2 at 2.84, 4 at 2.86 and 2 at 2.89 Å), 4 Ir (2 at 3.24 and 2 at 3.37 Å) and 2 Ta at 3.29 Å", "Ir3": "8 Zr (2 at 2.84 and 6 at 2.86 Å) and 6 Ir (2 at 3.26, 2 at 3.28 and 2 at 3.37 Å)"}, "lowest_mixture_of_other_formulas": [{"formula": "Zr5Ir3", "space_group": "P6_122", "share_of_atoms": 0.333, "formation_energy_eV_per_atom": -0.825, "structure_is_from": "the Materials Project"}, {"formula": "ZrIr", "space_group": "Cmcm", "share_of_atoms": 0.333, "formation_energy_eV_per_atom": -0.972, "structure_is_from": "the Materials Project"}, {"formula": "Zr3Ta2Ir3", "space_group": "P6_3/mcm", "share_of_atoms": 0.333, "formation_energy_eV_per_atom": -0.782, "structure_is_from": "our own calculations"}], "energy_above_that_mixture_meV_per_atom": 117}, "structure": {"cell": {"a": 4.628, "b": 13.893, "c": 6.732}, "sites": [["Zr", "4k", 0, 0, 0.2528], ["Zr", "8n", 0, 0.3324, 0.2509], ["Ta", "2b", 0.5, 0, 0], ["Ir", "2c", 0.5, 0, 0.5], ["Ir", "4i", 0, 0.1683, 0], ["Ir", "4j", 0, 0.1676, 0.5]], "relaxed_in": "r²SCAN", "before_relaxation": {"source": "a calculated one from the Alexandria database", "space_group": "Cmmm", "cell": {"a": 4.667, "b": 14.024, "c": 6.717}, "sites": [["Zr", "4k", 0, 0, 0.2532], ["Zr", "8n", 0, 0.3328, 0.2514], ["Ta", "2b", 0.5, 0, 0], ["Ir", "2c", 0.5, 0, 0.5], ["Ir", "4i", 0, 0.1681, 0], ["Ir", "4j", 0, 0.1678, 0.5]]}}, "notes_on_the_results": {"notes": ["No lower state came from starting with parallel or opposed spins."]}, "run_times": {"relaxation_and_ground_state": ["The learned potential PET-MAD, first guess at the structure, which DFT may not use (12 atoms): 14 s on 4 vCPUs (AMD EPYC).", "r²SCAN single point, 8 runs (12 atoms): from 18 s (160 k-points, light settings) to 46 s (144 k-points, spin-polarised, light settings) on 4 vCPUs (Intel Xeon), summing to 4.3 min.", "r²SCAN single point, 4 runs: from 15 s (12 atoms, 432 k-points) to 24 s (24 atoms, 80 k-points, spin-polarised, light settings) on 16 vCPUs (Intel Xeon), summing to 83 s.", "r²SCAN relaxation, 2 runs (12 atoms): 17 s (200 k-points, 6 steps) and 33 s (432 k-points, 5 steps) on 16 vCPUs (Intel Xeon).", "r²SCAN single point with band energies (12 atoms, 192 k-points, bands at 188 k-points): 20 s on 16 vCPUs (Intel Xeon).", "r²SCAN single point with density of states (12 atoms, 135 k-points, 1,080-point k-mesh for the density of states): 10 s on 16 vCPUs (Intel Xeon).", "r²SCAN+SOC single point with density of states (12 atoms, 135 k-points, 1,080-point k-mesh for the density of states): 59 s on 16 vCPUs (Intel Xeon).", "Together these used 77 vCPU-minutes."]}}